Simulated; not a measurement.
{"formula": "AlP", "space_group": "F-43m", "property": "cell", "units": {"volume": "Å³ per atom", "a": "Å"}, "notes": ["A calculated cell leaves out zero-point and thermal expansion, unless its method names them.", "The starting structure is a measured one from the Crystallography Open Database, with 2 atoms in the primitive cell.", "A method without structure_from relaxed the crystal itself. Its time sums all of its runs on this crystal, with any search of magnetic orders. A method with structure_from starts from that ground state, whose runs its time leaves out, and so does one with relaxed_again_from, which then relaxes the crystal by its own method. Runs on elements and free atoms, which many crystals share, are mostly left out too. Machines differ, so like runs' times can differ severalfold. K-points are counted before symmetry."], "calculated": {"learned potentials": [{"method": "MACE-MPA-0 (a learned potential that was trained on PBE), at its own relaxed structure and not DFT's", "program": "UPET 0.3.1; MACE 0.3.16; ASE 3.30", "calculation": "a look by learned potentials", "values": {"volume": 20.68}, "vCPU_hours": 0.14, "longest_run": "The learned potentials MACE-MPA-0, PET-MAD, PET-OMat and PET-OMATPES, relaxation in each (8 atoms): 25 s on 4 vCPUs (AMD EPYC)", "time_is_shared_with": ["PET-MAD", "PET-OMATPES", "PET-OMat"]}, {"method": "PET-MAD (a learned potential that was trained on r²SCAN), at its own relaxed structure and not DFT's", "program": "UPET 0.3.1; MACE 0.3.16; ASE 3.30", "calculation": "a look by learned potentials", "values": {"volume": 20.52}, "vCPU_hours": 0.14, "longest_run": "The learned potentials MACE-MPA-0, PET-MAD, PET-OMat and PET-OMATPES, relaxation in each (8 atoms): 25 s on 4 vCPUs (AMD EPYC)", "time_is_shared_with": ["PET-OMATPES", "PET-OMat", "MACE-MPA-0"]}, {"method": "PET-OMat (a learned potential that was trained on PBE), at its own relaxed structure and not DFT's", "program": "UPET 0.3.1; MACE 0.3.16; ASE 3.30", "calculation": "a look by learned potentials", "values": {"volume": 20.89}, "vCPU_hours": 0.14, "longest_run": "The learned potentials MACE-MPA-0, PET-MAD, PET-OMat and PET-OMATPES, relaxation in each (8 atoms): 25 s on 4 vCPUs (AMD EPYC)", "time_is_shared_with": ["PET-MAD", "PET-OMATPES", "MACE-MPA-0"]}, {"method": "PET-OMATPES (a learned potential that was trained on r²SCAN), at its own relaxed structure and not DFT's", "program": "UPET 0.3.1; MACE 0.3.16; ASE 3.30", "calculation": "a look by learned potentials", "values": {"volume": 20.49}, "vCPU_hours": 0.14, "longest_run": "The learned potentials MACE-MPA-0, PET-MAD, PET-OMat and PET-OMATPES, relaxation in each (8 atoms): 25 s on 4 vCPUs (AMD EPYC)", "time_is_shared_with": ["PET-MAD", "PET-OMat", "MACE-MPA-0"]}], "the local density approximation": [{"method": "LDA", "program": "our DFT code", "values": {"volume": 20.06, "a": 5.434}, "vCPU_hours": 0.024, "longest_run": "Our DFT code, LDA relaxation (2 atoms, 6×6×6 k-mesh, 4 steps): 3 s on 4 vCPUs (Intel Xeon)"}], "GGAs": [{"method": "AM05", "program": "VASP 6.6.1", "values": {"volume": 20.55, "a": 5.479}}, {"method": "BLYP", "program": "our DFT code", "values": {"volume": 21.51, "a": 5.562}, "vCPU_hours": 0.026, "longest_run": "Our DFT code, BLYP relaxation (2 atoms, 6×6×6 k-mesh, 5 steps): 2 s on 4 vCPUs (Intel Xeon)"}, {"method": "PBE", "program": "VASP 6.6.1", "values": {"volume": 20.9, "a": 5.509}}, {"method": "PBE", "program": "our DFT code", "values": {"volume": 20.89, "a": 5.508}, "vCPU_hours": 0.022, "longest_run": "Our DFT code, PBE single point (2 atoms, 6×6×6 k-mesh, spin-polarised): 1 s on 4 vCPUs (Intel Xeon)"}, {"method": "PBEsol", "program": "our DFT code", "values": {"volume": 20.47, "a": 5.471}, "vCPU_hours": 0.024, "longest_run": "Our DFT code, PBEsol relaxation (2 atoms, 6×6×6 k-mesh, 4 steps): 3 s on 4 vCPUs (Intel Xeon)"}, {"method": "PBEsol", "program": "VASP 6.6.1", "values": {"volume": 20.5, "a": 5.474}}, {"method": "revPBE", "program": "our DFT code", "values": {"volume": 21.2, "a": 5.535}, "vCPU_hours": 0.024, "longest_run": "Our DFT code, revPBE relaxation (2 atoms, 6×6×6 k-mesh, 5 steps): 2 s on 4 vCPUs (Intel Xeon)"}, {"method": "RPBE", "program": "our DFT code", "values": {"volume": 21.3, "a": 5.544}, "vCPU_hours": 0.029, "longest_run": "Our DFT code, RPBE relaxation (2 atoms, 6×6×6 k-mesh, 5 steps): 5 s on 4 vCPUs (Intel Xeon)"}, {"method": "PBEsol, at 300 K with vibrations, on the crystal relaxed again in that", "program": "Our DFT code; the learned potential PET-OMAD; the learned potential PET-MAD; the learned potential PET-OMat", "relaxed_again_from": "r²SCAN", "calculation": "quasi-harmonic phonons", "notes": ["Learned potentials only chose its wavevectors and screened its stability."], "values": {"volume": 20.59}, "details": {"volume": "and 20.47 without them"}, "vCPU_hours": 0.52, "longest_run": "Our DFT code, PBEsol single point (12 atoms, 120 k-points): 24 s on 4 vCPUs (Intel Xeon)"}], "GGAs with dispersion forces": [{"method": "BEEF-vdW", "program": "VASP 6.6.1", "values": {"volume": 20.86, "a": 5.505}}, {"method": "optB86b-vdW", "program": "VASP 6.6.1", "values": {"volume": 20.69, "a": 5.49}}, {"method": "optB88-vdW", "program": "VASP 6.6.1", "values": {"volume": 20.8, "a": 5.501}}, {"method": "PBE+D3", "program": "our DFT code", "values": {"volume": 20.27, "a": 5.453}, "vCPU_hours": 0.023, "longest_run": "Our DFT code, PBE+D3 single point (2 atoms, 6×6×6 k-mesh, spin-polarised): 1 s on 4 vCPUs (Intel Xeon)"}, {"method": "rev-vdW-DF2", "program": "VASP 6.6.1", "values": {"volume": 20.71, "a": 5.492}}, {"method": "revPBE+D3", "program": "our DFT code", "values": {"volume": 19.94, "a": 5.423}, "vCPU_hours": 0.024, "longest_run": "Our DFT code, revPBE+D3 single point with band energies (2 atoms, 6×6×6 k-mesh, bands at 27 k-points): 2 s on 4 vCPUs (Intel Xeon)"}, {"method": "rVV10", "program": "VASP 6.6.1", "values": {"volume": 21.03, "a": 5.52}}, {"method": "vdW-DF-cx", "program": "VASP 6.6.1", "values": {"volume": 20.61, "a": 5.483}}, {"method": "vdW-DF2", "program": "VASP 6.6.1", "values": {"volume": 21.57, "a": 5.568}}, {"method": "vdW-DF3-opt2", "program": "VASP 6.6.1", "values": {"volume": 20.64, "a": 5.486}}], "meta-GGAs": [{"method": "LAK", "program": "VASP 6.6.1", "values": {"volume": 20.79, "a": 5.499}}, {"method": "MS2", "program": "VASP 6.6.1", "values": {"volume": 20.46, "a": 5.47}}, {"method": "OFR2", "program": "VASP 6.6.1", "values": {"volume": 20.44, "a": 5.468}}, {"method": "revTPSS", "program": "VASP 6.6.1", "values": {"volume": 20.61, "a": 5.484}}, {"method": "r²SCAN", "program": "our DFT code", "values": {"volume": 20.56, "a": 5.479}, "vCPU_hours": 0.036, "longest_run": "Our DFT code, r²SCAN single point (2 atoms, 6×6×6 k-mesh, spin-polarised): 5 s on 4 vCPUs (Intel Xeon)"}, {"method": "r²SCAN", "program": "VASP 6.6.1", "values": {"volume": 20.53, "a": 5.476}}, {"method": "r²SCAN", "program": "ABINIT 10.8.3", "values": {"volume": 20.52, "a": 5.475}}, {"method": "r²SCAN+D3", "program": "our DFT code", "values": {"volume": 20.31, "a": 5.457}, "vCPU_hours": 0.031, "longest_run": "Our DFT code, r²SCAN+D3 relaxation (2 atoms, 6×6×6 k-mesh, 4 steps): 5 s on 4 vCPUs (Intel Xeon)"}, {"method": "r²SCAN+D4", "program": "our DFT code", "values": {"volume": 20.38, "a": 5.463}, "vCPU_hours": 0.032, "longest_run": "Our DFT code, r²SCAN+D4 relaxation (2 atoms, 6×6×6 k-mesh, 4 steps): 6 s on 4 vCPUs (Intel Xeon)"}, {"method": "r²SCAN+rVV10", "program": "our DFT code", "values": {"volume": 20.46, "a": 5.47}, "vCPU_hours": 0.032, "longest_run": "Our DFT code, r²SCAN+rVV10 single point with band energies (2 atoms, 6×6×6 k-mesh, bands at 68 k-points): 4 s on 4 vCPUs (Intel Xeon)"}, {"method": "r²SCAN-L", "program": "VASP 6.6.1", "values": {"volume": 20.38, "a": 5.463}}, {"method": "SCAN", "program": "VASP 6.6.1", "values": {"volume": 20.44, "a": 5.469}}, {"method": "r²SCAN, at 300 K with vibrations", "program": "Our DFT code; the learned potential PET-OMAD; the learned potential PET-MAD; the learned potential PET-OMat", "structure_from": "r²SCAN", "calculation": "quasi-harmonic phonons", "notes": ["Learned potentials only chose its wavevectors and screened its stability."], "values": {"volume": 20.69}, "details": {"volume": "and 20.56 without them"}, "vCPU_hours": 0.92, "longest_run": "Our DFT code, r²SCAN single point (12 atoms, 96 k-points): 41 s on 4 vCPUs (Intel Xeon)"}], "hybrid functionals": [{"method": "B3LYP", "program": "our DFT code", "values": {"volume": 21.01, "a": 5.518}, "vCPU_hours": 0.13, "longest_run": "Our DFT code, B3LYP relaxation (2 atoms, 5×5×5 k-mesh, 4 steps): 18 s on 16 vCPUs (Intel Xeon)"}, {"method": "HSE06", "program": "our DFT code", "values": {"volume": 20.56, "a": 5.479}, "vCPU_hours": 0.12, "longest_run": "Our DFT code, HSE06 relaxation (2 atoms, 5×5×5 k-mesh, 2 steps): 12 s on 16 vCPUs (Intel Xeon)"}, {"method": "HSE06", "program": "VASP 6.6.1", "values": {"volume": 20.56, "a": 5.479}}, {"method": "HSE06+D3", "program": "our DFT code", "values": {"volume": 19.9, "a": 5.42}, "vCPU_hours": 0.08, "longest_run": "Our DFT code, HSE06+D3 relaxation (2 atoms, 5×5×5 k-mesh, 4 steps): 5 s on 16 vCPUs (Intel Xeon)"}, {"method": "HSEsol", "program": "our DFT code", "values": {"volume": 20.28, "a": 5.454}, "vCPU_hours": 0.079, "longest_run": "Our DFT code, HSEsol relaxation (2 atoms, 5×5×5 k-mesh, 4 steps): 6 s on 16 vCPUs (Intel Xeon)"}, {"method": "PBE0", "program": "our DFT code", "values": {"volume": 20.53, "a": 5.476}, "vCPU_hours": 0.11, "longest_run": "Our DFT code, PBE0 relaxation (2 atoms, 5×5×5 k-mesh, 3 steps): 14 s on 16 vCPUs (Intel Xeon)"}, {"method": "r²SCAN0", "program": "our DFT code", "values": {"volume": 20.38, "a": 5.463}, "vCPU_hours": 0.21, "longest_run": "Our DFT code, r²SCAN0 relaxation (2 atoms, 5×5×5 k-mesh, 4 steps): 20 s on 16 vCPUs (Intel Xeon)"}, {"method": "r²SCANh", "program": "our DFT code", "values": {"volume": 20.51, "a": 5.475}, "vCPU_hours": 0.074, "longest_run": "Our DFT code, r²SCAN single point (2 atoms, 6×6×6 k-mesh, spin-polarised): 5 s on 4 vCPUs (Intel Xeon)"}], "quantum Monte Carlo and coupled clusters": [{"method": "AFQMC", "program": "Our DFT code; VASP 6.6.1", "structure_from": "r²SCAN", "calculation": "AFQMC on the volume", "qualified_as": {"volume": "in a supercell of 8 atoms, carried to the infinite crystal by the RPA"}, "uncertainty_of_the_calculation": {"volume": 0.22}, "notes": ["Our DFT code calculated the energy by auxiliary-field quantum Monte Carlo (AFQMC) at 18.61, 20.56 and 22.73 Å³ per atom, in a supercell of 8 atoms at one k-point, with a basis made from PBEsol's orbitals. VASP carried it to the infinite crystal by the random-phase approximation (RPA) on Hartree–Fock orbitals.", "Correlation in the outer cores of Al and As is left out here, and in tests with the RPA that omission enlarged three compounds' volumes by 0.7 to 2.5%."], "values": {"volume": 20.48}}]}}